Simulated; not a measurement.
{"formula": "Ca2GaSbP", "space_group": "P2_1/m", "property": "band gap", "method": {"name": "HSE06, without phonons or spin–orbit coupling, but for the values that name the coupling", "program": "dft", "known_error": "In our tests HSE06 closed several narrow gaps, of up to 0.3 eV, and an optical one of 0.75 eV. A zero can also be false where the real crystal has a lower symmetry."}, "structure": {"cell": {"a": 7.174, "b": 4.201, "c": 9.226, "beta": 106.69}, "sites": [["Ca", "2e", 0.2109, 0.25, 0.3914], ["Ca", "2e", 0.2184, 0.25, 0.9774], ["Ga", "2e", 0.4959, 0.25, 0.7846], ["Sb", "2e", 0.7281, 0.25, 0.3238], ["P", "2e", 0.8241, 0.25, 0.8186]], "relaxed_in": "r²SCAN+rVV10", "starting_structure": "a calculated one from the Alexandria database"}, "values": {"band_gap_eV": 0.0, "band_gap_with_spin_orbit_eV": 0.0}, "ground_state": {"method": "r²SCAN+rVV10", "program": "dft", "energy_above_hull_meV_per_atom": 120, "band_gap_eV": 0.0, "band_gap_with_spin_orbit_eV": 0.0, "magnetic_order": "none"}, "notes_on_the_results": {"notes": ["When HSE06 is made self-consistent with spin–orbit coupling, there is still no gap."]}, "run_times": {"this_property": ["HSE06 single point with band energies (10 atoms, 70 k-points, bands at 10 k-points): 25 s on 16 vCPUs (AMD EPYC).", "r²SCAN+SOC single point with band energies (10 atoms, 96 k-points, with a search for the band edges over many further k-points): 18 s on 16 vCPUs (AMD EPYC).", "HSE06+SOC single point with band energies (10 atoms, 70 k-points, bands at 5 k-points): 2.1 min on 32 vCPUs (AMD EPYC).", "r²SCAN single point (10 atoms, 36 k-points): 9 s on 4 vCPUs (Intel Xeon).", "r²SCAN single point (10 atoms, 320 k-points): 13 s on 16 vCPUs (AMD EPYC).", "r²SCAN single point with band energies (10 atoms, 168 k-points, bands at 252 k-points): 9 s on 16 vCPUs (AMD EPYC).", "Together these used 85 vCPU-minutes."]}}